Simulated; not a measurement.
{"formula": "BaPdSb", "space_group": "P-6m2", "property": "surface energy and work function", "of": {"face": "(1 0 -1 1)", "terminations": ["Pd, with Ba at 0.51 Å beneath it as cut", "Sb, with Ba at 0.51 Å beneath it as cut"]}, "method": {"name": "r²SCAN+rVV10 on a slab", "program": "dft", "known_error": "In our r²SCAN tests, work functions were 0.2 eV too low on average and up to 0.7 (37 faces of 16 crystals), and five elements' mean surface energies within 21% of measurement; compounds' are untested."}, "notes": ["The surface stress is rough: in our test on one face of a metal, it went from 0.8 to 1.9 N/m with the mesh and the thickness.", "The cut breaks 10.4 Ba–Pd (3.60 Å), 10.4 Ba–Sb (3.60 Å) and 3.5 Pd–Sb (2.64 Å) bonds per nm², for the two new faces together.", "The slab's two sides differ, so its energy and stress are their means, and any pair of numbers is in the order of the terminations.", "The slab is bare and stoichiometric. A learned potential (PET-OMat) chose its cut and starting positions, from which r²SCAN+rVV10 relaxed it, with its middle held. A reconstruction may have been missed, and no other thickness was tried.", "The values leave out spin–orbit coupling."], "structure": {"cell": {"a": 4.577, "c": 4.903}, "sites": [["Ba", "1a", 0, 0, 0], ["Pd", "1d", "1/3", "2/3", 0.5], ["Sb", "1f", "2/3", "1/3", 0.5]], "relaxed_in": "r²SCAN+rVV10", "starting_structure": "a calculated one, made by putting other elements into a structure from the Materials Project or the Crystallography Open Database and relaxing it with the learned potential PET-OMat", "slab": {"atoms": 15, "thickness_A": 15.4, "surface_cell": {"a": 4.58, "b": 6.71, "gamma": 70.0}}}, "values": {"mean_surface_energy_J_per_m2": 0.8, "work_function_eV": [3.47, 3.84], "mean_tensile_surface_stress_averaged_over_directions_N_per_m": 0.4, "outer_atoms_move_out_from_slab_middle_A": [{"Pd": -0.34}, {"Sb": -0.09}]}, "ground_state": {"method": "r²SCAN+rVV10", "program": "dft", "energy_above_hull_meV_per_atom": 0, "magnetic_order": "none"}, "run_times": {"this_property": ["The learned potential PET-OMat, first guess at the structure, which DFT may not use (3 atoms): 7 s on 4 vCPUs (AMD EPYC).", "The learned potential PET-OMat, screening and relaxations of candidate slabs, 3 runs (at most 112 atoms): from 17 s (1 face) to 97 s (12 faces) on 16 vCPUs, summing to 2.2 min.", "r²SCAN+rVV10 relaxation in a fixed cell, 4 runs (cell with vacuum): from 30 s (12 atoms, 64 k-points, 5 steps) to 81 s (24 atoms, 32 k-points, 5 steps) on 16 vCPUs (Intel Xeon), summing to 3.7 min.", "r²SCAN+rVV10 single point, 5 runs: from 29 s (6 atoms, 1,176 k-points) to 90 s (24 atoms, 72 k-points, cell with vacuum) on 16 vCPUs (Intel Xeon), summing to 4.3 min.", "r²SCAN+rVV10 single point, 3 runs: from 45 s (3 atoms, 2,448 k-points) to 94 s (3 atoms, 3,168 k-points) on 4 vCPUs (AMD EPYC), summing to 3.5 min.", "Together these used 3.0 vCPU-hours.", "These runs were for 4 cuts of its faces together."]}}